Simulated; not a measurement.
{"formula": "ZrTi2Ru", "space_group": "P4/mmm", "property": "electric field gradients and quadrupole couplings", "method": {"name": "r²SCAN", "program": "dft", "known_error": "In our tests on 74 crystals, 83 quadrupole couplings of various elements lay typically 10% from the measured ones, and within 25% four times in five, though small ones can be far off."}, "notes": ["The gradients are for atoms at rest. Vzz is the tensor's principal value of largest size. A coupling is the size of eQVzz/h, for the isotope's tabulated quadrupole moment Q (Stone, IAEA, INDC(NDS)-0833, 2021)."], "caution": "Some of these results are doubtful; see the notes after them.", "values": {"sites": {"Zr": {"Vzz_1e21_V_per_m2": -2.27, "asymmetry": 0.0, "isotope": "91Zr", "quadrupole_coupling_size_MHz": 9.64, "highest_NQR_line_MHz": 2.89}, "Ti": {"Vzz_1e21_V_per_m2": 0.9, "asymmetry": 0.0, "Vzz_axis": "along c", "isotope": "49Ti", "quadrupole_coupling_size_MHz": 5.39, "highest_NQR_line_MHz": 1.16}, "Ru": {"Vzz_1e21_V_per_m2": -0.2, "asymmetry": 0.0, "isotope": "101Ru", "quadrupole_coupling_size_MHz": 2.19, "highest_NQR_line_MHz": 0.656}}}, "structure": {"cell": {"a": 3.104, "c": 7.104}, "sites": [["Zr", "1a", 0, 0, 0], ["Ti", "2h", 0.5, 0.5, 0.2899], ["Ru", "1b", 0, 0, 0.5]], "relaxed_in": "r²SCAN", "starting_structure": "a calculated one from the Alexandria database"}, "ground_state": {"method": "r²SCAN", "program": "dft", "energy_above_hull_meV_per_atom": 63, "magnetic_order": "none"}, "notes_on_the_results": {"notes": ["At Zr and Ru, a coarser mesh of k-points may change the gradient by up to a quarter, or by 0.04 × 10²¹ V/m² where it is small."]}, "run_times": {"this_property": ["r²SCAN single point with electric field gradients (4 atoms, 14,256 k-points): 12 s on 16 vCPUs (AMD EPYC).", "r²SCAN single point with electric field gradients (4 atoms, 5,408 k-points): 23 s on 4 vCPUs (Intel Xeon).", "Together these used 4.7 vCPU-minutes."]}}